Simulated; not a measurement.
{"formula": "Bi3CuS5", "space_group": "C2/m", "property": "band gap under pressure", "method": {"name": "r²SCAN, from cells of slightly less and more volume with the shape and atoms relaxed, at 0 K", "program": "dft", "known_error": "In our tests of r²SCAN on nine mostly stiff crystals without moments, the gap's dE/d ln V was on average 1.0 eV from the measured one and its dE/dP 7 meV per GPa, though a soft crystal's error per GPa can be many times that."}, "notes": ["The remaining notes are on the crystal's structure and ground state.", "The ground state's two gaps alone don't show whether spin–orbit coupling has inverted the bands.", "r²SCAN puts Cu's and Ag's filled d levels too high, so such a compound's gap is typically 0.6 to 1.1 eV too narrow, and can close.", "With spin–orbit coupling a gap in r²SCAN is usually too narrow, unless the bands are inverted, so it needn't be nearer the real one than the gap without."], "caution": "Some of these results are doubtful; see the notes after them.", "structure": {"cell": {"a": 13.255, "b": 4.031, "c": 16.4, "beta": 94.68}, "sites": [["Bi", "4i", 0.0362, 0, 0.2781], ["Bi", "4i", 0.2264, 0, 0.6051], ["Bi", "4i", 0.2857, 0, 0.1041], ["Cu", "2a", 0, 0, 0], ["Cu", "2d", 0, 0.5, 0.5], ["S", "4i", 0.0623, 0, 0.8754], ["S", "4i", 0.1475, 0, 0.4395], ["S", "4i", 0.3327, 0, 0.7567], ["S", "4i", 0.3505, 0, 0.9608], ["S", "4i", 0.4281, 0, 0.3719]], "relaxed_in": "r²SCAN", "starting_structure": "a guess, made by putting other elements into another crystal's structure, and relaxing or resizing it with learned potentials"}, "values": {"gap_slope_with_pressure_meV_per_GPa": null, "gap_slope_with_log_volume_eV": null, "least_direct_gap_slope_with_log_volume_eV": -2.39, "hydrostatic_bulk_modulus_GPa": 35.5}, "ground_state": {"method": "r²SCAN", "program": "dft", "energy_above_hull_meV_per_atom": 40, "band_gap_eV": 0.29, "band_gap_with_spin_orbit_eV": 0.09, "magnetic_order": "none"}, "notes_on_the_results": {"notes": ["With 1% less and more volume (steps of 0.01 in ln V), and the shape and atoms relaxed, the pressure changes by +0.37 and −0.34 GPa, which is a bulk modulus of 35.5 GPa. Each 1% of volume changes a by 0.63%, b by 0.25% and c by 0.16%, and the angles too.", "The r²SCAN gap changes by +16 meV when squeezed and by −23 meV when stretched. Those make no single slope. The squeezed side alone gives a dE/d ln V of −1.58 eV and the stretched side −2.32, and neither counts as a result.", "The least direct gap changes by +25 meV when squeezed and by −23 meV when stretched, so its dE/d ln V is −2.39 eV and its dE/dP is 67.4 meV per GPa.", "Spin–orbit coupling more than halves the gap in r²SCAN, so these values, which leave it out, may be far off."]}, "run_times": {"this_property": ["r²SCAN relaxation in a fixed cell, 7 runs (18 atoms, 90 k-points): from 10 s (1 step) to 53 s (5 steps) on 16 vCPUs, summing to 3.6 min.", "r²SCAN single point with band energies, 3 runs (18 atoms, 54 k-points, bands at 111 k-points): 27 to 33 s each on 16 vCPUs (Intel Xeon), summing to 91 s.", "Together these used 83 vCPU-minutes."]}}